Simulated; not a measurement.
{"film": "amorphous InGaZnO₄ (cooled at 270 K/ps)", "defect": "one N in place of an O", "series": "N atoms in place of O in amorphous InGaZnO₄ (cooled at 270 K/ps), from site to site", "method": "Plane-wave PAW DFT in our DFT code, at the one k-point (¼, ¼, ¼) and at the film's own fixed lattice. r²SCAN found the structures, with the middle of a smooth cutoff at 330 eV in the searches and then at 540 eV. HSE06, DD-PBE0 and HISS are single points at those structures, at 510 eV. DD-PBE0 has 1/ε∞ = 0.279 of exact exchange, by the film's calculated ε∞, and HISS is a double range-separated hybrid. An even number of electrons was relaxed without spin, and then tested for a lower magnetic state in r²SCAN, but not in the hybrids. \"HSE06, relaxed\" is no single point, but has each structure converged again in HSE06. At each charge DFT relaxed starting structures about the site. Where a first round of those gave a form of the wanted sort, with an even number of electrons, a learned potential proposed more. The lowest form of that sort was taken, which needn't be the lowest in the cell. Where hops were searched, it then settled, step by step, into any lower minimum that it reaches with its charge kept, either over less than 0.2 eV or, if that minimum is no hop away, by a way no higher than its lowest hop. The film wasn't annealed about it. At −1 it's the ion N³⁻ at the chosen O's site, or within 2.5 Å of it. At 0 that N has one hole, and at +1 it's bonded to a neighbouring O, wherever the two then lie. A lone N with two holes, or one that is bonded to several O, wasn't searched. A single hole counts as trapped if two atoms have at least 0.45 of its spin in r²SCAN, by Hirshfeld's moments. r²SCAN tends to spread a hole, and to distort the film too little about it. It may find none where a hybrid would, and the hybrids' single points may bind one too weakly. That, or a missed form, would make the correlation energy U too low. A formation energy has the Fermi level at the same method's conduction edge, counts N from ½N₂ and O from ½O₂ at rest, and has Kumagai and Oba's correction for a charge's images. A level (q/q′) is the Fermi level at which those charges' lowest forms tie. Unless they say otherwise, levels are counted from the same method's conduction edge in the perfect cell, with its atoms at rest, so a positive one is in the band. The valence edge is that cell's highest filled level, and a level under it means that the holes would rather be in the band. Two charges' forms may lie at different places, and what is calculated from both then includes the energy of that move. The edges are from a 2×2×2 mesh through Γ. Electrons that spread over more than a quarter of the atoms are the band's, and give no value. Atoms' charges and spins, lengths and harmonic wavenumbers are r²SCAN's, the last with all but the defect's own atoms held. A free energy adds the ideal gases, those atoms' modes and an O₂'s spin states, less the chosen O's three modes for each O of the film that those atoms include or replace, and no other change in the film's vibrations or edges. To see whether the glass itself had relaxed, each of r²SCAN's forms was undone and relaxed, which can miss a gain. A form one hop away wasn't, and may include one. It's the end of a hop that was recorded, and others may end lower. In, Ga and Zn count as bonded to O, F or N within 2.65, 2.35 and 2.5 Å, and to Cl within 0.35 more. Two anions are bonded within 2.1 Å, or 2.3 with Cl. A metal's count of O leaves out an added O₂. Its bond to O is broken or made if it passes that length by 0.15 Å on both sides. Coordinates are in Å from the middle of the defect's anions, or from the O that has most of a lone hole, as are a form's distances to the chosen site and to other forms. The film's change leaves out any atom that is added or taken out, with its bonds.", "film's_making": "The film is modelled by 8 cubic, periodic and stoichiometric cells of 168 atoms, with no surface and no hydrogen of their own. A learned potential cooled each from a melt, at 270 K/ps from 1,900 to 700 K, at no pressure. r²SCAN relaxed the cells to zero pressure, though a cube keeps a shear stress of about 1 GPa, and aged them: it put a vacancy (neutral, and +2) or a proton at each O, or a hydride beside each metal atom, relaxed, undid that and relaxed again, and kept any form that was over 0.04 eV lower with no O–O or metal–metal bond. A wider search can still find lower ones. A sputtered or ALD film isn't made so, and its structure may differ.", "known_errors": "At 30 sites of ten such defects in three compositions, r²SCAN's search was repeated with up to twice the starts and other random shakes. Of their 55 forms, 51 kept their energy within 0.05 eV. The other four differed by 0.3 to 0.5 eV (20 to 35% of r²SCAN's mean gap), two each way, so a search can miss a lower form. In cells four times as large, relaxed again in r²SCAN at the lower cutoff and with no new search, 55 formation energies moved by 0.13 eV, and 39 levels by 0.12 (root mean squares; both about 9% of that gap). Those of charged added O, of two holes and of two trapped electrons moved by up to 0.5. At the same structures, 16 r²SCAN levels differed in VASP by 0.04 eV, and 47 formation energies by 0.08 (root mean squares; 3 and 6% of that gap). From each method's conduction edge, 27 two-electron levels of added O, and of N, F or Cl in an O's place, lay on average 0.60 eV higher in r²SCAN than in the RPA with G₀W₀'s edge, and 0.42 higher in HSE06 (20 and 14% of G₀W₀'s gap). DD-PBE0's and HISS's differed from the RPA's by 2 and 4% of it (root mean squares).", "lab_check": "No energy or level of this defect in an amorphous film was compared with a measurement, so those and their trends with composition are unchecked. In crystals, the enthalpies of making Zn₃N₂, GaN and InN from their metals' oxides and N₂, with O₂ given off, were compared with measured ones, at 298 K and with r²SCAN's harmonic modes. HSE06's were 8% too low (0.39 eV for each N; a root mean square), which misses our bar of 0.2 eV, DD-PBE0's 8%, r²SCAN's 6% and HISS's 3%. HSE06's changes between metals were off by 22% of the measured changes, within our bar of 50%. In crystalline ZnO, the (0/−1) level's depth under the conduction edge was compared with a measured optical threshold. HSE06's was 45% too shallow (0.95 eV), which misses our bar of 0.3 eV, r²SCAN's 72%, DD-PBE0's 30% and HISS's 27%, though a threshold can overstate a level's depth. There HSE06 puts most of the neutral form's hole on N, as is observed. The level's change between oxides is unchecked. HSE06's gap of amorphous InGaZnO₄ is 21% under measured ones, and DD-PBE0's and HISS's are 8 to 9% over.", "cell": {"atoms": "In24 Ga24 Zn24 O96", "side_Å": 12.87, "film's_density_g/cm³": 5.75}, "site": "cell 4, site 121 (InGa2Zn), an O that was chosen at random, apart from its cell's others, though its defect then led to a lower form of the cell", "that_O_in_the_perfect_film": {"its_metals_(and_how_many_O_each_has)": "Ga at 1.87 Å (4 O), Ga at 1.92 Å (5 O), In at 2.18 Å (6 O), Zn at 2.22 Å (5 O)", "Bader_charge_e": -1.33, "electron's_potential_energy_over_the_mean_at_O_eV": -0.14, "atoms_within_3.5_Å_of_it_xyz": "O 0.00 0.00 0.00; Ga -1.53 -1.07 0.06; Ga 1.09 -0.28 1.56; In 0.19 0.20 -2.16; Zn 0.45 2.17 0.14; O -1.40 -1.31 -1.80; O 1.98 1.35 1.16; O -0.46 -0.27 2.68; O 1.61 -2.11 0.93; O -1.38 2.37 0.84; O -2.92 0.04 0.54; O 1.59 1.72 -1.85; O 1.24 -1.60 -2.45; O -1.55 1.52 -2.36; In -2.06 1.06 2.34; O -1.75 -2.67 0.84; Zn 3.03 1.36 -0.53; Zn 0.08 -3.34 0.89"}, "cell's_gap_eV": {"r²SCAN": 1.16, "HSE06": 2.3, "DD-PBE0": 3.28, "HISS": 3.18, "HSE06, relaxed": 2.38}, "calculated_static_permittivity_in_the_correction": 12.3, "charges": [{"charge": "+1", "starting_structures": "34, of which 2 shared their charge with a band, or had no bond to hold it", "it_is": "N bonded to an O", "bonds": ["O–N at 1.504 Å"], "its_anions": [{"atom": "O", "its_metals_(and_how_many_O_each_has)": "In at 2.19 Å (6 O), In at 2.38 Å (7 O)", "Bader_charge_e": -0.86}, {"atom": "N", "its_metals_(and_how_many_O_each_has)": "Ga at 1.95 Å (4 O), Ga at 1.99 Å (3 O), In at 2.24 Å (5 O)", "Bader_charge_e": -0.92}], "from_the_chosen_site_Å": 1.25, "film's_change": {"furthest_move": "Zn by 2.61 Å", "move_over_0.5_Å": "2 Zn and 4 O", "bonds_broken": "3 In–O and 4 Zn–O", "bonds_made": "3 Zn–O"}, "atoms_within_3.5_Å_xyz": "O -0.41 0.60 0.19; N 0.41 -0.60 -0.19; Ga -0.92 -2.07 -0.22; Ga 1.54 -1.08 1.33; In -1.59 0.03 1.94; In 0.81 -0.69 -2.39; O -2.42 -1.12 0.25; In -2.33 0.84 -1.19; O 0.03 -1.25 2.46; Zn 2.68 1.10 -0.56; O 2.53 0.69 1.41; O -0.97 0.50 -2.79; O -0.76 -2.30 -2.07; O 1.50 2.83 -0.29; O 2.39 0.67 -2.38", "its_own_atoms'_wavenumbers_cm⁻¹": [778, 668, 553, 419, 332, 310], "formation_energy_eV": {"r²SCAN": 5.06, "HSE06": 5.04, "DD-PBE0": 5.49, "HISS": 5.59, "HSE06, relaxed": 5.06}, "of_which_the_images'_correction_in_r²SCAN_eV": 0.09, "to_add_for_a_free_energy_eV": {"against": "1 bar of N₂ and 0.2 bar of O₂"}}, {"charge": "0", "starting_structures": "15, of which 2 shared their charge with a band, or had no bond to hold it", "its_anions": [{"atom": "N", "its_metals_(and_how_many_O_each_has)": "Ga at 1.89 Å (3 O), Ga at 1.95 Å (3 O), Zn at 2.08 Å (3 O), In at 2.32 Å (5 O)", "Bader_charge_e": -1.25, "spin": 0.63}], "atoms_with_at_least_0.1_of_the_hole's_spin": [{"atom": "N", "its_metals_(and_how_many_O_each_has)": "Ga at 1.89 Å (3 O), Ga at 1.95 Å (3 O), Zn at 2.08 Å (3 O), In at 2.32 Å (5 O)", "Bader_charge_e": -1.25, "spin": 0.63, "is_the_defect's_own_atom": true}, {"atom": "O", "its_metals_(and_how_many_O_each_has)": "Zn at 2.04 Å (3 O), In at 2.13 Å (5 O), In at 2.18 Å (6 O), In at 2.33 Å (7 O)", "Bader_charge_e": -1.24, "spin": 0.11, "from_the_first_Å": 2.77, "is_the_defect's_own_atom": false}], "from_the_chosen_site_Å": 0.25, "film's_change": {"furthest_move": "Zn by 2.63 Å", "move_over_0.5_Å": "2 Zn and 2 O", "bonds_broken": "2 In–O and 6 Zn–O", "bonds_made": "4 Zn–O"}, "atoms_within_3.5_Å_xyz": "N 0.00 0.00 0.00; Ga 0.79 -0.05 1.72; Ga -1.62 -1.09 0.03; Zn 0.29 2.04 -0.28; In 0.06 0.11 -2.31; O -1.52 -1.36 -1.84; O -1.50 2.22 0.68; O 1.44 -2.28 0.84; O -0.78 -0.32 2.74; O 1.21 1.80 -2.00; O 1.44 1.73 1.97; O -3.08 -0.03 0.45; O 1.06 -1.70 -2.60; O -1.75 1.42 -2.46; In -2.30 1.03 2.25; O -1.93 -2.71 0.76; Zn -0.12 -3.39 0.83", "formation_energy_eV": {"r²SCAN": 4.51, "HSE06": 4.49, "DD-PBE0": 4.48, "HISS": 4.41, "HSE06, relaxed": 4.47}}, {"charge": "−1", "starting_structures": "23", "it_is": "a nitride ion", "its_anions": [{"atom": "N", "its_metals_(and_how_many_O_each_has)": "Ga at 1.85 Å (3 O), Ga at 1.90 Å (3 O), Zn at 2.01 Å (3 O), In at 2.21 Å (5 O)", "Bader_charge_e": -1.6}], "from_the_chosen_site_Å": 0.3, "film's_change": {"furthest_move": "Zn by 2.76 Å", "move_over_0.5_Å": "2 Zn and 2 O", "bonds_broken": "1 Ga–O and 7 Zn–O", "bonds_made": "4 Zn–O"}, "atoms_within_3.5_Å_xyz": "N 0.00 0.00 0.00; Ga 0.70 0.03 1.71; Ga -1.59 -1.04 0.04; Zn 0.09 1.99 -0.27; In 0.13 0.08 -2.21; O -1.54 -1.36 -1.84; O -0.84 -0.29 2.78; O 1.21 1.82 -2.00; O -1.72 2.32 0.75; O 1.38 1.76 2.08; O 1.50 -2.59 0.87; O -3.12 -0.04 0.46; O -1.75 1.46 -2.39; O 1.05 -1.76 -2.63; O -1.97 -2.68 0.74; In -2.37 1.02 2.26; Zn -0.19 -3.40 0.82", "its_own_atoms'_wavenumbers_cm⁻¹": [741, 608, 384], "highest_filled_Kohn–Sham_level,_where_it's_over_the_valence_edge_and_lies_at_the_defect,_from_the_conduction_edge_eV": {"r²SCAN": -0.61, "HSE06": -1.57, "DD-PBE0": -2.52, "HISS": -2.39, "HSE06, relaxed": -1.63}, "formation_energy_eV": {"r²SCAN": 3.95, "HSE06": 3.54, "DD-PBE0": 3.1, "HISS": 3.03, "HSE06, relaxed": 3.5}, "of_which_the_images'_correction_in_r²SCAN_eV": 0.16, "to_add_for_a_free_energy_eV": {"against": "1 bar of N₂ and 0.2 bar of O₂", "100 °C": -0.05}}], "between_the_charges'_forms_in_r²SCAN_Å": {"+1 and 0": 1.3, "+1 and −1": 1.4, "0 and −1": 0.1}, "levels_from_the_conduction_edge_eV": {"(+1/−1)": {"r²SCAN": -0.56, "HSE06": -0.75, "DD-PBE0": -1.19, "HISS": -1.28, "HSE06, relaxed": -0.78}, "(+1/0)": {"r²SCAN": -0.56, "HSE06": -0.55, "DD-PBE0": -1.01, "HISS": -1.18, "HSE06, relaxed": -0.59}, "(0/−1)": {"r²SCAN": -0.55, "HSE06": -0.96, "DD-PBE0": -1.38, "HISS": -1.38, "HSE06, relaxed": -0.98}}, "those_levels_over_the_valence_edge_eV": {"(+1/−1)": {"r²SCAN": 0.6, "HSE06": 1.55, "DD-PBE0": 2.09, "HISS": 1.9, "HSE06, relaxed": 1.6}, "(+1/0)": {"r²SCAN": 0.6, "HSE06": 1.76, "DD-PBE0": 2.27, "HISS": 2.0, "HSE06, relaxed": 1.79}, "(0/−1)": {"r²SCAN": 0.61, "HSE06": 1.35, "DD-PBE0": 1.9, "HISS": 1.8, "HSE06, relaxed": 1.4}}, "correlation_energy_U,_the_second_electron's_level_less_the_first's_eV": {"r²SCAN": 0.0, "HSE06": -0.41, "DD-PBE0": -0.37, "HISS": -0.2, "HSE06, relaxed": -0.39}, "stablest_of_these_charges_at_the_conduction_edge,_before_any_hop": {"r²SCAN": "−1", "HSE06": "−1", "DD-PBE0": "−1", "HISS": "−1", "HSE06, relaxed": "−1"}, "those_methods_agree_on_it": true, "notes": ["Adding this defect and undoing it lowered the cell by 0.11 eV in r²SCAN, so the search began again from the lower cell, in which the chosen O may have moved, and all values are counted from that.", "At charge +1, a lower form was kept from the search before that. Its film's change may include the difference between the two cells.", "At charge −1, a lower form was kept from the search before that. Its film's change may include the difference between the two cells.", "At charge 0, the film doesn't go back once the defect is undone, but in r²SCAN stays 0.11 eV over where it began.", "At charge −1, the film doesn't go back once the defect is undone, but in r²SCAN stays 0.11 eV over where it began."], "note_on_the_runs": "A run of rough relaxations has up to four, with the time of all and the steps of the longest.", "run_times": ["rough r²SCAN relaxations of a search, in our DFT code, 77 runs (168 atoms): 64 to 2,349 s each on 4 vCPUs (AMD EPYC, Intel Xeon).", "relaxations with a learned potential, and not DFT, 4 runs (168 atoms): 7 to 8 s each on one shared H100.", "r²SCAN relaxation and single point, in our DFT code, 8 runs (168 atoms): 181 to 419 s each on 8 vCPUs (AMD EPYC, Intel Xeon).", "single points in HSE06, DD-PBE0, HISS, with the search for lower states, in our DFT code, 5 runs (168 atoms): 43 to 100 s each on one H100.", "HSE06 relaxation and single point, in our DFT code, 5 runs (168 atoms): 32 to 46 s each on one H100.", "r²SCAN force constants by finite differences, in our DFT code, 3 runs (168 atoms): 209 to 969 s each on 8 vCPUs (AMD EPYC, Intel Xeon).", "the molecule N₂ in each method, with its modes, in our DFT code (2 atoms): 132 s on 8 vCPUs (AMD EPYC).", "the molecule O₂ in each method, in our DFT code (2 atoms): 69 s on one H200.", "rough r²SCAN relaxations of a search, in our DFT code (168 atoms): 53 s on 8 vCPUs (AMD EPYC).", "single points in r²SCAN, HSE06, DD-PBE0, HISS, with the search for lower states, in our DFT code (168 atoms): 168 s on one H100.", "single points in HSE06, with the search for lower states, in our DFT code (168 atoms): 39 s on one H100.", "r²SCAN relaxation and single point, in our DFT code (168 atoms): 19 s on one H200."]}